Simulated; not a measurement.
{"formula": "Cs3H2I", "space_group": "P-3m1", "property": "refractive index and optical absorption", "method": {"name": "r²SCAN+rVV10 by independent particles, moved to HSE06's gap, without excitons, local fields, phonons or spin–orbit coupling", "program": "dft", "known_error": "In our tests on 54 crystals with direct gaps over 1.2 eV, it missed the refractive index measured below the gap by 3% on average, while Abbe numbers were about a quarter too high, and absorption near the edge was often only half the measured."}, "notes": ["If p, d or f levels of I form a band edge, spin–orbit coupling mixes them, which can shrink the spread between polarisations.", "The onsets share the error of HSE06's gap. In our tests on 150 semiconductors to which it gave 1 to 4 eV, HSE06 missed the measured gap by 0.3 eV on average, and was up to about 1 eV too narrow in ionic ones.", "The remaining notes are on the crystal's structure and ground state.", "The gap in r²SCAN+rVV10 is typically 20 to 30% too narrow, by our tests."], "values": {"refractive_index_at_long_wavelengths": 1.71, "electronic_permittivity": 2.94, "refractive_index_at_589_nm": 1.76, "refractive_index_at_589_nm_by_polarisation": {"across c": 1.75, "along c": 1.78}, "birefringence_at_long_wavelengths": 0.024, "birefringence_at_589_nm": 0.029, "abbe_number": 20, "onset_of_direct_absorption_at_1_per_μm_eV": 3.71, "onset_above_band_gap_eV": 0.07, "onset_of_direct_absorption_at_10_per_μm_eV": 4.27, "direct_absorption_at_589_nm_per_μm": 0, "efficiency_of_an_ideal_solar_cell_0.5_μm_thick_by_direct_absorption_percent": 0.5}, "structure": {"cell": {"a": 4.784, "c": 11.718}, "sites": [["Cs", "1a", 0, 0, 0], ["Cs", "2d", "1/3", "2/3", 0.2834], ["H", "2d", "1/3", "2/3", 0.8584], ["I", "1b", 0, 0, 0.5]], "relaxed_in": "r²SCAN+rVV10", "starting_structure": "a calculated one from the Open Quantum Materials Database"}, "ground_state": {"method": "r²SCAN+rVV10", "program": "dft", "energy_above_hull_meV_per_atom": 46, "magnetic_order": "none"}, "notes_on_the_results": {"notes": ["Every transition is moved up by 0.69 eV, which makes the least direct gap 3.64 eV, as in HSE06. That is also its band gap.", "The transition across r²SCAN+rVV10's least direct gap, at Γ, is allowed: its Kane energy 2|p|²/m is 1.23 eV, as a mean over polarisations (0.00 across c and 3.7 along c).", "Some polarisation reaches 1 per μm at 3.65 eV, and at 3.86 eV all of them do, a spread of 0.22 eV. By axis, it is first reached at 3.86 eV across c and 3.65 eV along c.", "Up to 11 eV, the mean ε₂, smoothed by 0.1 eV, has 5 peaks, of which the lowest in energy and the most prominent are 1.3 at 4.7 eV, 3.1 at 6.4 eV, 3.2 at 7.1 eV and 2.9 at 8.4 eV."]}, "run_times": {"this_property": ["HSE06 single point with band energies (6 atoms, 50 k-points, bands at 5 k-points): 11 s on 16 vCPUs (Intel Xeon).", "r²SCAN+rVV10 single point with independent-particle optics (6 atoms, 72 k-points, 63 bands, k·p interpolation between the k-points): 15 s on 4 vCPUs (AMD EPYC).", "r²SCAN+rVV10 single point with independent-particle optics (6 atoms, 72 k-points, 1 k-point for the optics, 16 empty bands): 9 s on 4 vCPUs (AMD EPYC).", "Together these used 4.5 vCPU-minutes."]}}